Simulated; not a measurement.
{"formula": "Rb2ScSe3", "space_group": "Cmcm", "property": "band gap", "method": {"name": "HSE06, without phonons or spin–orbit coupling", "program": "dft", "known_error": "In our tests HSE06 closed several narrow gaps, of up to 0.3 eV, and an optical one of 0.75 eV. A zero can also be false where the real crystal has a lower symmetry."}, "notes": ["The calculation keeps the crystal's symmetry, so it could miss a gap that needs orbitals or charges to order, or atoms to pair."], "values": {"band_gap_eV": 0.0}, "structure": {"cell": {"a": 13.11, "b": 9.753, "c": 6.078}, "sites": [["Rb", "8g", 0.1455, 0.1595, 0.25], ["Sc", "4c", 0, 0.6031, 0.25], ["Se", "4c", 0, 0.8558, 0.25], ["Se", "8e", 0.352, 0, 0]], "relaxed_in": "r²SCAN+rVV10", "starting_structure": "a calculated one from the Alexandria database"}, "ground_state": {"method": "r²SCAN+rVV10", "program": "dft", "energy_above_hull_meV_per_atom": 76, "band_gap_eV": 0.0, "magnetic_order": "none"}, "run_times": {"this_property": ["HSE06 single point with band energies (12 atoms, 54 k-points, bands at 6 k-points): 18 s on 16 vCPUs (AMD EPYC)."]}}